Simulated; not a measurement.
{"formula": "Ca2Pd4Sn3", "space_group": "Cmce", "property": "orbital make-up of the electronic states", "method": {"name": "r²SCAN, with Löwdin's projections of the states", "program": "our DFT code", "known_error": "In our tests on 61 crystals, our DFT code and VASP agreed within 0.05 eV on a centre and 1 point on a share nine times in ten, but another choice of orbitals often changes a share by 10 to 60% of itself, and typically moves a centre by 0.1 eV, or by 0.3 for an early metal's d and 0.7 for a metal's p."}, "notes": ["Our DFT code projects the states on free atoms' orbitals, made orthogonal by Löwdin's method, and our own script averages over energy, so counts and shares are approximate.", "A shell's centre is the mean energy of the middle 80% of its filled states, over all its element's atoms, and its marks are the means around their 10% and 90% points. Its count includes its share of the bonds, so a formally empty shell has one too.", "Energies are from the Fermi level, and states are counted down to −12 eV, or −17 for Sn 5s and Sn 5p. A shell may have gaps between its marks, so its centre is a mean and needn't be a level. Weight in a distant band can pull a mark far out, and the centre too.", "Densities of states are of both spins, and are converged to about 5%, except beside narrow peaks and in dips. Those at the Fermi level are averaged over about 0.1 eV, so beside a steep edge they take in its tail.", "The rest of the states lies in shells that aren't named, such as most elements' outer s, or in no orbital, as between the atoms. Most metals' empty p shells aren't projected on, so their neighbours' counts and shares take in part of that weight.", "The empty d shell of Ca is projected on for the shares, and not for the counts.", "The d shell of Ca is wide enough to take in part of the neighbours' states, so its weight at the Fermi level can be too high.", "These states are calculated without spin–orbit coupling, which would split Sn 5p."], "structure": {"cell": {"a": 6.13, "b": 16.363, "c": 7.443}, "sites": [["Ca", "8f", 0, 0.0992, 0.4115], ["Pd", "8e", 0.25, 0.4276, 0.25], ["Pd", "8f", 0, 0.1691, 0.0163], ["Sn", "4a", 0, 0, 0], ["Sn", "8e", 0.25, 0.2608, 0.25]], "relaxed_in": "r²SCAN", "starting_structure": "a calculated one from the Open Quantum Materials Database"}, "values": {"filled_shells": {"Pd 4d": {"electrons_per_atom": 9.4, "centre_eV": -3.24, "lower_mark_eV": -4.5, "upper_mark_eV": -2.0}, "Sn 5s": {"electrons_per_atom": 1.5, "centre_eV": -7.68, "lower_mark_eV": -9.6, "upper_mark_eV": -2.0}, "Sn 5p": {"electrons_per_atom": 3.0, "centre_eV": -3.09, "lower_mark_eV": -5.8, "upper_mark_eV": -0.5}}, "states_at_the_fermi_level_per_eV_per_atom": 0.39, "mean_states_per_eV_per_atom_in_ranges_from_the_fermi_level": {"−1.5 to 0 eV": 0.44, "−0.3 to 0 eV": 0.41, "0 to 0.3 eV": 0.38, "0 to 1.5 eV": 0.38}, "shares_at_the_fermi_level_percent": {"Sn 5p": 41, "Pd 4d": 25, "Ca 3d": 16, "Sn 5s": 6, "the rest": 12}, "states_at_the_fermi_level_per_eV_per_atom_of_its_element": {"Ca 3d": 0.29, "Pd 4d": 0.22, "Sn 5s": 0.065, "Sn 5p": 0.48}}, "ground_state": {"method": "r²SCAN", "program": "our DFT code", "energy_above_hull_meV_per_atom": 12, "magnetic_order": "none"}, "notes_on_the_results": {"notes": ["Within 1.5 eV of the Fermi level the density of states, per eV and atom and averaged over about 0.1 eV, is highest (0.54) at −0.40 eV. Within 1.5 eV of the Fermi level it is lowest (0.29) at +0.85 eV."]}, "run_times": {"this_property": ["Our DFT code, r²SCAN single point with density of states, 2 runs (18 atoms, 180 k-points, 1,296-point k-mesh for the density of states): 59 to 98 s each on 16 vCPUs (AMD EPYC).", "Of these, the runs added for the analysis of the shells (methods run: r²SCAN) used 26 vCPU-minutes.", "Of these, the runs added for the analysis of the Fermi level (methods run: r²SCAN) used 16 vCPU-minutes.", "A calculation may also rest on runs that weren't added for it."]}}